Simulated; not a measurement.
{"formula": "Dy(OH)2Cl", "space_group": "P2_1/m", "property": "dielectric response", "method": {"name": "r²SCAN perturbation theory for the field, and r²SCAN+rVV10 finite displacements for the vibrations, at 0 K", "program": "our DFT code", "known_error": "In our tests against measurements, in r²SCAN, electronic permittivities of main-group and closed-shell compounds were typically 4% too high (65 crystals), and static ones under 20 were 4% off (85, mostly measured at room temperature); in oxides with 4f in the core, three electronic ones were within 7% and four static ones under 30 were 1 to 22% off, but no tested crystal was molecular or hydrogen-bonded."}, "notes": ["Harmonic stretches of bonds to H lie several per cent above the real ones.", "Any group that turns in the real crystal, and would add to the static permittivity, is held here in one orientation.", "The indices and the reflectance, at normal incidence, hold well below the gap and above the vibrations, and the polarisability is by Clausius and Mossotti's relation. A single permittivity is a mean over directions, and the single index and the reflectance follow from the mean electronic permittivity. The principal indices are listed lowest first, and the birefringence is their spread.", "Tensors have x along a and y in the plane of a and b, and a Born tensor is that of the atom at its site's listed position, with a row for each direction of the field. An element's sites are numbered in the structure's order.", "The listed frequencies are harmonic, at Γ and transverse, with each degenerate set given once. Stability away from Γ wasn't calculated.", "The remaining notes are on the crystal's structure and ground state.", "Dy is calculated as trivalent, with its 4f electrons held in the core, so their moment and levels are left out. Its PAW file is pslibrary's, regenerated with an added f projector that was set by agreement with VASP.", "The gap in r²SCAN+rVV10 is usually too narrow, but the 4f levels that are left out, above all Pr's and Tb's, can really lie inside a wide gap, and make the real one narrower still."], "structure": {"cell": {"a": 6.092, "b": 3.624, "c": 6.592, "beta": 108.52}, "sites": [["Dy", "2e", 0.2074, 0.25, 0.3814], ["O", "2e", 0.0564, 0.25, 0.6623], ["O", "2e", 0.603, 0.25, 0.4116], ["H", "2e", 0.1633, 0.25, 0.8067], ["H", "2e", 0.6213, 0.25, 0.2711], ["Cl", "2e", 0.7361, 0.25, 0.9328]], "relaxed_in": "r²SCAN+rVV10", "starting_structure": "a measured one from the Crystallography Open Database"}, "values": {"static_permittivity": 9.76, "electronic_permittivity": 3.36, "ionic_permittivity": 6.41, "refractive_index": 1.83, "principal_refractive_indices": [1.795, 1.849, 1.854], "birefringence": 0.058, "reflectance_below_the_gap": 0.086, "electronic_polarisability_Å3_per_formula_unit": 7.25, "static_permittivity_tensor": [[9.57, 0, 1.05], [0, 11.5, 0], [1.05, 0, 8.24]], "electronic_permittivity_tensor": [[3.26, 0, -0.07], [0, 3.44, 0], [-0.07, 0, 3.39]], "born_charges_e": [{"site": "Dy", "mean": 3.73, "tensor": [[3.68, 0, -0.04], [0, 4.0, 0], [-0.09, 0, 3.53]]}, {"site": "O1", "mean": -1.74, "tensor": [[-1.8, 0, 0.32], [0, -1.76, 0], [0.27, 0, -1.65]]}, {"site": "O2", "mean": -1.71, "tensor": [[-1.76, 0, -0.33], [0, -1.87, 0], [-0.27, 0, -1.5]]}, {"site": "H1", "mean": 0.49, "tensor": [[0.32, 0, -0.02], [0, 0.57, 0], [0.01, 0, 0.58]]}, {"site": "H2", "mean": 0.48, "tensor": [[0.51, 0, -0.08], [0, 0.4, 0], [-0.09, 0, 0.54]]}, {"site": "Cl", "mean": -1.26, "tensor": [[-0.95, 0, 0.14], [0, -1.34, 0], [0.18, 0, -1.5]]}], "infrared_active_frequencies_cm-1": [101, 143, 182, 286, 294, 323, 354, 399, 473, 570, 738, 739, 790, 3696, 3710], "permittivity_that_each_adds": [1.44, 1.44, 1.12, 0.75, 0.6, 0.01, 0.17, 0.11, 0.06, 0.47, 0.18, 0.0, 0.03, 0.0, 0.01], "other_optical_frequencies_cm-1": [104, 111, 156, 159, 166, 200, 308, 340, 369, 390, 419, 444, 599, 724, 750, 820, 3696, 3713], "highest_polar_longitudinal_frequency_cm-1": 3730}, "ground_state": {"method": "r²SCAN+rVV10", "program": "our DFT code", "energy_above_hull_meV_per_atom": 0, "magnetic_order_without_4f_moments": "none"}, "notes_on_the_results": {"notes": ["Of the 6.41 that the ions add to the mean permittivity, 1.44 comes from the vibration at 101 cm⁻¹ (kinetic energy 82% Cl and 16% Dy), 1.44 from that at 143 cm⁻¹ (83% Cl and 17% Dy) and 1.12 from that at 182 cm⁻¹ (76% Cl and 19% Dy). The polar vibrations' mean frequency, weighted by what each adds and taken over inverse squares, is 155 cm⁻¹.", "The lowest optical vibration's kinetic energy is 82% Cl and 16% Dy, and the highest one's 94% H.", "The structure's symmetry forbids piezoelectricity."]}, "run_times": {"this_property": ["Our DFT code, r²SCAN+rVV10 finite-difference Γ-point phonons with their ground state (12 atoms, 72 k-points): 5.5 min on 16 vCPUs (AMD EPYC).", "Our DFT code, r²SCAN DFPT permittivity and Born charges with their ground state (12 atoms, 72 k-points, 288-point k-mesh for the field's response in a reduced basis, 768-point k-mesh for the sum of the electric susceptibility): 60 s on 16 vCPUs (AMD EPYC).", "Together these used 1.7 vCPU-hours."]}}